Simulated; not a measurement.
{"formula": "C11H9F3N2O3", "space_group": "P-1", "property": "effective masses", "method": {"name": "r²SCAN+rVV10 without spin–orbit coupling or phonons, as the bare bands' conductivity masses, averaged over each edge's carriers at 300 K", "program": "The DFT code and BoltzTraP2 26.3.1"}, "notes": ["A carrier's mass is the harmonic mean over directions.", "The distance to the next band is the least at one k-point, among the states within 0.1 eV of the edge.", "Values are capped at 50 mₑ. A heavier mass is only rough, and the interpolation's noise can make it far too light.", "Coordinates of k are in the reciprocal axes of the conventional cell.", "The remaining notes are on the crystal's structure and ground state.", "In a crystal of molecules, the gap in r²SCAN+rVV10 was typically 35 to 45% narrower than by G₀W₀ in our tests."], "structure": {"cell": {"a": 5.456, "b": 7.6, "c": 14.86, "alpha": 100.77, "beta": 93.36, "gamma": 114.59}, "sites": [["C", "2i", -0.0133, 0.2172, 0.3096], ["C", "2i", 0.0196, 0.5989, 0.8157], ["C", "2i", 0.0798, 0.8251, 0.6057], ["C", "2i", 0.0958, 0.6562, 0.7268], ["C", "2i", 0.2304, 0.739, 0.5589], ["C", "2i", 0.2278, 0.7527, 0.1641], ["C", "2i", 0.2477, 0.5726, 0.6782], ["C", "2i", 0.262, 0.5846, 0.1953], ["C", "2i", 0.2686, 0.3312, 0.098], ["C", "2i", 0.3166, 0.6139, 0.5941], ["C", "2i", 0.3421, 0.1988, 0.0307], ["H", "2i", 0.0167, 0.9224, 0.5764], ["H", "2i", 0.1007, 0.1497, 0.2714], ["H", "2i", 0.181, 0.5729, 0.8492], ["H", "2i", 0.2013, 0.1423, 0.9658], ["H", "2i", 0.3103, 0.4737, 0.7066], ["H", "2i", 0.3292, 0.071, 0.0571], ["H", "2i", 0.363, 0.6448, 0.2674], ["H", "2i", 0.4345, 0.5497, 0.5567], ["H", "2i", 0.4532, 0.7192, 0.9834], ["O", "2i", 0.0146, 0.2471, 0.1208], ["O", "2i", 0.2153, 0.883, 0.4361], ["O", "2i", 0.433, 0.7007, 0.4292], ["N", "2i", 0.2975, 0.7773, 0.4689], ["N", "2i", 0.4207, 0.514, 0.136], ["F", "2i", 0.0757, 0.8168, 0.2168], ["F", "2i", 0.1016, 0.6955, 0.0755], ["F", "2i", 0.4681, 0.9096, 0.169]], "relaxed_in": "r²SCAN+rVV10", "starting_structure": "a measured one from the Crystallography Open Database"}, "values": {"electron_mass_mₑ": 9.7, "electron_masses_by_direction_mₑ": {"at 10° from the normal to the bc plane": 5.6, "at 5° from b": 7.7, "normal to the ab plane": "over 50"}, "electron_density_of_states_mass_mₑ": 10, "effective_density_of_conduction_states_at_300_K_per_cm3": 8e+20, "conduction_bottom_at": "near k = (0.36, −0.13, 0.08)", "distance_to_the_next_conduction_band_eV": 0.03, "hole_mass_mₑ": 5.0, "hole_masses_by_direction_mₑ": {"at 2° from a": 1.9, "at 2° from the normal to the ab plane": 22, "at 12° from the normal to the ac plane": "over 50"}, "hole_density_of_states_mass_mₑ": 5.7, "effective_density_of_valence_states_at_300_K_per_cm3": 3.4e+20, "valence_top_at": "zone-boundary point k = (0, 0.5, 0)", "distance_to_the_next_valence_band_eV": 0.05}, "ground_state": {"method": "r²SCAN+rVV10", "program": "dft", "energy_above_hull_meV_per_atom": 389, "magnetic_order": "none"}, "notes_on_the_results": {"notes": ["Electrons, whose edge lies at a point near k = (0.36, −0.13, 0.08): 5.58 mₑ at 10° from the normal to the bc plane, 7.67 at 5° from b and over 4700 normal to the ab plane, with a harmonic mean of 9.68. Their density-of-states mass, with all bands and valleys, is 10.1 mₑ. At the edge's own wavevector, the next band lies 0.23 eV higher. Among the states within 0.1 eV of the edge, that vertical distance falls to about 0.03 eV.", "Holes, whose edge lies at the zone-boundary point k = (0, 0.5, 0): 1.85 mₑ at 2° from a, 21.6 at 2° from the normal to the ab plane and 95 at 12° from the normal to the ac plane, with a harmonic mean of 5.02. Their density-of-states mass, with all bands and valleys, is 5.69 mₑ. At the edge's own wavevector, the next band lies 0.15 eV lower. Among the states within 0.1 eV of the edge, that vertical distance falls to about 0.05 eV.", "The remaining notes are on the crystal's structure and ground state.", "Its volume ends 10% smaller than in the measured structure from which it began. The calculation leaves out thermal and zero-point expansion."], "on_the_method": {"known_error": "We have no test on crystals of molecules or on bands as narrow as its electrons' and holes', whose masses depend strongly on the functional, and whose real carriers often hop as small polarons."}}, "run_times": {"this_property": ["r²SCAN+rVV10 single point with band energies, 5 runs (56 atoms, 24 k-points): from 22 s (bands at 62 k-points) to 68 s (bands at 320 k-points) on 16 vCPUs, summing to 3.2 min.", "BoltzTraP2, band interpolation and Boltzmann transport (56 atoms, 6 bands, 326 irreducible k-points): 3 s on 4 vCPUs (AMD EPYC).", "Together these used 51 vCPU-minutes."]}}